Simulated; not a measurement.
{"formula": "Li2Pb3Cl8", "space_group": "C2/m", "property": "effective masses", "method": {"name": "r²SCAN+rVV10 without spin–orbit coupling or phonons, as the bare bands' conductivity masses, averaged over each edge's carriers at 300 K", "program": "The DFT code and BoltzTraP2 26.3.1", "known_error": "Without spin–orbit coupling, masses in compounds of Tl, Pb, Bi, Po or At can be far off, and in our tests on two lead chalcogenides were about four times the measured ones or more."}, "notes": ["A carrier's mass is the harmonic mean over directions.", "The distance to the next band is the least at one k-point, among the states within 0.1 eV of the edge.", "Spin–orbit coupling on its heavy atoms can change the masses markedly.", "Coordinates of k are in the reciprocal axes of the conventional cell.", "The remaining notes are on the crystal's structure and ground state.", "Without spin–orbit coupling, the gap in r²SCAN+rVV10 of a halide of Tl or Pb is typically about 10% too narrow.", "With spin–orbit coupling a gap in r²SCAN+rVV10 is usually too narrow, so it needn't be nearer the real one than the gap without."], "structure": {"cell": {"a": 12.673, "b": 8.515, "c": 7.233, "beta": 112.32}, "sites": [["Li", "4i", 0.336, 0, 0.8843], ["Pb", "2a", 0, 0, 0], ["Pb", "4h", 0, 0.2672, 0.5], ["Cl", "4i", 0.1302, 0, 0.7451], ["Cl", "4i", 0.3662, 0, 0.233], ["Cl", "8j", 0.1277, 0.2586, 0.2448]], "relaxed_in": "r²SCAN+rVV10", "starting_structure": "a calculated one from the Alexandria database"}, "values": {"electron_mass_mₑ": 0.87, "electron_masses_by_direction_mₑ": {"along b": 0.52, "at 2° from c": 0.68, "at 2° from the normal to the bc plane": 22}, "electron_density_of_states_mass_mₑ": 1.7, "effective_density_of_conduction_states_at_300_K_per_cm3": 5.5e+19, "conduction_bottom_at": "zone-boundary point k = (1, 0, 0)", "distance_to_the_next_conduction_band_eV": 0.39, "hole_mass_mₑ": 1.7, "hole_masses_by_direction_mₑ": {"at 15° from [10−1]": 0.85, "along b": 3.2, "at 18° from [101]": 3.4}, "hole_density_of_states_mass_mₑ": 1.9, "effective_density_of_valence_states_at_300_K_per_cm3": 6.8e+19, "valence_top_at": "zone-boundary point k = (1, 0, 0)", "distance_to_the_next_valence_band_eV": 0.09}, "ground_state": {"method": "r²SCAN+rVV10", "program": "dft", "energy_above_hull_meV_per_atom": 86, "magnetic_order": "none"}, "run_times": {"this_property": ["r²SCAN+rVV10 single point with band energies, 5 runs (13 atoms, 30 k-points): from 9 s (bands at 48 k-points) to 28 s (bands at 284 k-points) on 16 vCPUs (Intel Xeon), summing to 95 s.", "BoltzTraP2, band interpolation and Boltzmann transport (13 atoms, 5 bands, 553 irreducible k-points): 4 s on 4 vCPUs (Intel Xeon).", "Together these used 26 vCPU-minutes."]}}